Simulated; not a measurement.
{"formula": "LaRh6GeAs3", "space_group": "P-6m2", "property": "optical response and colour of a metal", "method": {"name": "r²SCAN", "program": "dft", "known_error": "In our tests on 21 metals, its reflectance near 633 nm missed the measured one by 4 percentage points in the median, but by 19 to 28 in copper, TiN and AuAl₂, and in an earlier test by 38 in VN."}, "notes": ["The spectrum is that of independent particles, without local fields or spin–orbit coupling. The free electrons' damping isn't calculated, but taken as 0.1 eV. The transitions between bands are smeared by 0.1 eV, and their lifetimes, which would smooth peaks and dips, are left out.", "A reflectance is a flat surface's at normal incidence, and the colour is that of its mirror reflection in daylight. They and ε are means over polarisations. The film is free-standing and has that mean ε, and the sunlight is AM1.5G. The sphere is far smaller than the wavelength, and a value for a range is a mean over photon energy.", "r²SCAN misplaces the f levels of La, so the transitions from or to them are unreliable.", "The lowest plasmon is taken as the first energy at which ε₁ rises through zero with an ε₂ under 2, or under 5 if that zero is sharp. The strongest peak of energy loss can lie far higher. Over 8 eV ε₁ often grazes zero, so the plasmon can be many eV wide, and another zero could have counted. Its energy hasn't been tested against measurement."], "values": {"unscreened_plasma_energy_of_free_electrons_eV": 3.1, "polarisation_of_plasmon_and_onset": "none, as they are those of the mean ε", "lowest_plasmon_eV": 17.99, "interband_onset_eV": null, "reflectance_percent": {"450 nm": 51, "550 nm": 54, "633 nm": 52, "650 nm": 52}, "permittivity_at_633_nm": {"ε1": 8.3, "ε2": 24}, "interband_ε2": {"0.5 eV": 50, "0.75 eV": 31, "1 eV": 19, "1.25 eV": 20, "1.5 eV": 24, "2 eV": 23, "3 eV": 15, "5 eV": 8.9}, "colour_CIELAB": {"L*": 78, "a*": -3, "b*": 1, "C*": 3}, "sunlight_absorbed_by_an_opaque_piece_percent": 47, "daylight_through_a_10_nm_film_percent": 18, "width_of_hyperbolic_range_eV": 0.0, "absorption_of_a_small_sphere_in_water_um2_per_um3": {"400 to 700 nm": 13, "700 to 1350 nm": 4.7}, "mean_interband_ε2_from_800_to_2500_nm": 25}, "structure": {"cell": {"a": 7.211, "c": 3.873}, "sites": [["La", "1a", 0, 0, 0], ["Rh", "3j", 0.5347, 0.4653, 0], ["Rh", "3k", 0.2005, 0.7995, 0.5], ["Ge", "1c", "1/3", "2/3", 0], ["As", "3k", 0.8069, 0.1931, 0.5]], "relaxed_in": "r²SCAN", "starting_structure": "a calculated one from the Open Quantum Materials Database"}, "ground_state": {"method": "r²SCAN", "program": "dft", "energy_above_hull_meV_per_atom": 0, "magnetic_order": "none"}, "notes_on_the_results": {"notes": ["The mean ε₁ first rises through zero at 0.91 eV, but with an ε₂ of 23 that is too damped to count as a plasmon. The lowest zero that is sharp, or has little loss, is the plasmon at 17.99 eV.", "Up to 8 eV, the mean ε₂ of the transitions between bands has a local peak of 24 at 2.3 eV. It is already over 1 at 0.3 eV, the lowest energy that is looked at, so no onset is given. A clear window, in which it stays under 1 just above the plasmon, is looked for only where the plasmon lies under 5 eV.", "The absorption of a small sphere of it in water has no strong, clear peak between 0.5 and 5 eV, but rises to 49 μm² per μm³ by 5 eV. The sphere's plasmon needs ε₁ near −3.5 and a small ε₂.", "From 5.01 eV to 5.80 eV, ε₁ is negative for one polarisation and positive for another, and that is the widest of several such stretches. But to count as hyperbolic it has to be larger in size than ε₂ in both, and no such range is 0.05 eV wide. Within that stretch it comes nearest at 5.16 eV, where ε is 0.99 + 8.5i across c and −0.82 + 9.3i along c."]}, "run_times": {"this_property": ["r²SCAN single point with independent-particle optics (11 atoms, 396 k-points, 95 empty bands, k·p interpolation between the k-points): 94 min on 4 vCPUs (AMD EPYC)."]}}